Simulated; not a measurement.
{"formula": "Ta3NbSn", "space_group": "C2/c", "property": "plasma frequency and Fermi velocity", "method": {"name": "r²SCAN", "program": "The DFT code and BoltzTraP2 26.3.1", "known_error": "In our tests on 28 metals, its plasma frequencies missed the measured ones by 13% in the median and were mostly too high, most of all in the magnets Fe and FeSn, at 1.7 and 2.6 times the measured."}, "notes": ["BoltzTraP2 interpolated the bands from 9317 irreducible k-points. The sums over the Fermi surface are at 300 K, without spin–orbit coupling. The plasma frequency is Drude's, unscreened. All electrons are taken to have one mean free path λ, which isn't calculated. Correlations that make electrons heavier are left out."], "structure": {"cell": {"a": 11.038, "b": 9.488, "c": 8.219, "beta": 119.79}, "sites": [["Ta", "8f", 0.1136, 0.125, 0.1593], ["Ta", "8f", 0.1923, 0.1266, 0.5462], ["Ta", "8f", 0.193, 0.3765, 0.0441], ["Nb", "8f", 0.1106, 0.3749, 0.6572], ["Sn", "4e", 0, 0.375, 0.25], ["Sn", "4e", 0, 0.875, 0.25]], "relaxed_in": "r²SCAN", "starting_structure": "a calculated one from the Alexandria database"}, "values": {"plasma_frequency_eV": 2.63, "rms_fermi_velocity_1e5_m_per_s": 2.52, "resistivity_times_mean_free_path_1e-16_ohm_m2": 19.5, "lowest_plasma_frequency_eV": 2.28, "highest_plasma_frequency_eV": 2.91, "resistivity_times_mean_free_path_along_best_axis_1e-16_ohm_m2": 15.8, "resistivity_times_mean_free_path_along_worst_axis_1e-16_ohm_m2": 27.9}, "ground_state": {"method": "r²SCAN", "program": "dft", "energy_above_hull_meV_per_atom": 113, "magnetic_order": "none"}, "notes_on_the_results": {"notes": ["The plasma frequency is 2.91 eV along b, 2.65 at 9° from c and 2.28 at 9° from the normal to the bc plane, with a root mean square of 2.63. On their own k-mesh, these sums have 0.78 states per eV and atom at the Fermi level.", "The resistivity times λ is 15.8 × 10⁻¹⁶ Ω m² along b, 18.3 at 6° from c and 27.9 at 6° from the normal to the bc plane, with a harmonic mean of 19.5."]}, "run_times": {"this_property": ["r²SCAN single point with band energies, 25 runs (20 atoms, 120 k-points): from 36 s (bands at 72 k-points) to 2.7 min (bands at 847 k-points) on 16 vCPUs, summing to 42 min.", "BoltzTraP2, band interpolation and Boltzmann transport, 4 runs (20 atoms): from 3 s (13 bands, 72 irreducible k-points) to 11 s (14 bands, 1,163 irreducible k-points) on 4 vCPUs (AMD EPYC), summing to 23 s.", "BoltzTraP2, band interpolation and Boltzmann transport, 2 runs (20 atoms, 14 bands): 42 s (3,245 irreducible k-points) and 5.1 min (9,317 irreducible k-points) on 32 vCPUs (AMD EPYC).", "Together these used 14 vCPU-hours."]}}